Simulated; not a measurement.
{"formula": "TlUO2(HSeO3)(SeO3)", "space_group": "P2_1/c", "property": "orbital make-up of the electronic states", "method": {"name": "r²SCAN, with Löwdin's projections of the states", "program": "our DFT code", "known_error": "In our tests on 61 crystals, our DFT code and VASP agreed within 0.05 eV on a centre and 1 point on a share nine times in ten, but another choice of orbitals often changes a share by 10 to 60% of itself, and typically moves a centre by 0.1 eV, or by 0.3 for an early metal's d and 0.7 for a metal's p."}, "notes": ["Our DFT code projects the states on free atoms' orbitals, made orthogonal by Löwdin's method, and our own script averages over energy, so counts and shares are approximate.", "A shell's centre is the mean energy of the middle 80% of its filled states, over all its element's atoms, and its marks are the means around their 10% and 90% points. Its count includes its share of the bonds, so a formally empty shell has one too.", "Energies are from the valence-band top, and states are counted down to −12 eV, or −17 for Tl 6s. A shell may have gaps between its marks, so its centre is a mean and needn't be a level. Weight in a distant band can pull a mark far out, and the centre too.", "In reality the 5f states of U are much changed by spin–orbit coupling and by correlation, which are left out, so their figures are only a rough guide.", "The shares of the highest filled and the lowest empty state are means over any states that are degenerate with them. Those within 0.3 eV can differ, since a flatter band nearby can outweigh that state.", "The rest of the states lies in shells that aren't named, such as most elements' outer s, or in no orbital, as between the atoms. Most metals' empty p shells aren't projected on, so their neighbours' counts and shares take in part of that weight.", "The d shell of U is wide enough to take in part of the neighbours' states, so its weight in the filled states can be too high.", "These states are calculated without spin–orbit coupling, which would split Se 4p and Tl 6p.", "The remaining notes are on the crystal's structure and ground state.", "Where empty 5f levels set the gap, that in r²SCAN can be far narrower than a hybrid functional's, and we haven't tested it against measurement.", "With spin–orbit coupling a gap in r²SCAN is usually too narrow, so it needn't be nearer the real one than the gap without."], "caution": "Some of these results are doubtful; see the notes after them.", "values": {"filled_shells": {"Tl 6s": {"electrons_per_atom": 1.9, "centre_eV": -2.18, "lower_mark_eV": -4.1, "upper_mark_eV": -0.2}, "Tl 6p": {"electrons_per_atom": 0.5, "centre_eV": -2.53, "lower_mark_eV": -7.3, "upper_mark_eV": -0.5}, "U 6d": {"electrons_per_atom": 1.7, "centre_eV": -3.51, "lower_mark_eV": -6.1, "upper_mark_eV": -2.0}, "U 5f": {"electrons_per_atom": 2.6, "centre_eV": -1.83, "lower_mark_eV": -3.8, "upper_mark_eV": -0.5}, "H 1s": {"electrons_per_atom": 0.3, "centre_eV": -6.71, "lower_mark_eV": -10.6, "upper_mark_eV": -3.0}, "Se 4p": {"electrons_per_atom": 2.1, "centre_eV": -4.65, "lower_mark_eV": -6.7, "upper_mark_eV": -1.1}, "O 2p": {"electrons_per_atom": 4.7, "centre_eV": -2.55, "lower_mark_eV": -6.0, "upper_mark_eV": -0.6}}, "shares_within_0.3_eV_of_the_valence_band_top_percent": {"O 2p": 62, "Tl 6s": 13, "U 5f": 8, "Se 4p": 7, "Tl 6p": 1, "the rest": 9}, "shares_within_0.3_eV_of_the_conduction_band_bottom_percent": {"U 5f": 94, "O 2p": 3, "Se 4p": 1, "U 6d": 1, "the rest": 1}, "shares_of_the_highest_filled_state_percent": {"O 2p": 58, "Tl 6s": 15, "U 5f": 8, "Se 4p": 8, "Tl 6p": 1, "the rest": 10}, "shares_of_the_lowest_empty_state_percent": {"U 5f": 97, "O 2p": 1, "Se 4p": 1, "the rest": 1}}, "structure": {"cell": {"a": 8.458, "b": 10.281, "c": 12.395, "beta": 126.98}, "sites": [["Tl", "4e", 0.232, 0.0559, 0.453], ["U", "4e", 0.3098, 0.7106, 0.6849], ["H", "4e", 0.0866, 0.1502, 0.8278], ["Se", "4e", 0.2115, 0.1222, 0.0961], ["Se", "4e", 0.3069, 0.03, 0.8164], ["O", "4e", 0.0479, 0.1996, 0.9457], ["O", "4e", 0.1032, 0.1355, 0.756], ["O", "4e", 0.1763, 0.5974, 0.215], ["O", "4e", 0.2089, 0.5313, 0.5419], ["O", "4e", 0.3098, 0.6093, 0.8032], ["O", "4e", 0.3217, 0.6967, 0.0673], ["O", "4e", 0.3851, 0.1025, 0.7346], ["O", "4e", 0.4268, 0.1752, 0.1279]], "relaxed_in": "r²SCAN", "starting_structure": "a measured one from the Crystallography Open Database"}, "ground_state": {"method": "r²SCAN", "program": "our DFT code", "energy_above_hull_meV_per_atom": 0, "magnetic_order": "none"}, "notes_on_the_results": {"notes": ["What a shell has below the lowest energy that is counted, as in the 2s bands of N, O and F, is left out, so its count can be short. That limit may run through a band here, so the marks and centres of H 1s may depend on it.", "The remaining notes are on the crystal's structure and ground state.", "The ground state's band edges weren't searched for again with spin–orbit coupling, so its gap with that may be too wide."]}, "run_times": {"this_property": ["Our DFT code, r²SCAN single point with density of states (52 atoms, 3×3×3 k-mesh, 252-point k-mesh for the density of states): 2.7 min on 16 vCPUs (AMD EPYC)."]}}